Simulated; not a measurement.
{"formula": "SrAl3Ge3", "space_group": "R-3", "property": "relaxed structure and formation energy", "method": {"name": "r²SCAN", "program": "dft", "known_error": "On alloys and other crystals with few anions or none in our tests, it missed measured formation enthalpies by 0.05 eV per atom and volumes by 1.5% on average. Its competing phases and elements may have used any of our builds. Put on one zero, their energies agreed within 0.13 meV per atom in nine of ten, but about one magnetic run in fifty ended in another state."}, "notes": ["A learned potential took the relaxation's first steps, and DFT finished it. No distortion of lower symmetry was looked for, except any that an order of spins or orbitals brings, so the crystal may be unstable against one.", "The hull is built from a list of measured and predicted phases of these elements, in the same method. Most of those were relaxed by a learned potential and then loosely by DFT, which in a few left the potential's cell as it was.", "The states at the Fermi level are averaged over about 0.1 eV.", "The formation energy is relative to fcc Sr (ferromagnetic in r²SCAN, unlike the real metal; the moments lower that metal by about 8 meV per Sr atom), fcc Al and diamond Ge.", "Our list of phases has no other structure of this formula, so none was compared."], "values": {"formation_energy_eV_per_atom": -0.268, "energy_above_hull_meV_per_atom": 81, "cohesive_energy_eV_per_atom": 3.73, "band_gap_eV": 0.0, "states_at_fermi_level_per_eV_per_atom": 0.31, "unenhanced_sommerfeld_coefficient_mJ_per_K2_per_mol_of_atoms": 0.74, "density_g_per_cm3": 3.76, "volume_Å3_per_atom": 24.39, "magnetic_order": "none", "dimensions_of_bonding": 3, "is_polar": false, "nearest_neighbours_Å": {"Al–Ge": 2.53, "Sr–Ge": 3.19}, "neighbours": {"Sr": "6 Ge at 3.19 Å [octahedron, angles 81 to 99°]", "Al": "4 Ge at 2.53 to 2.62 Å and 3 Al (2 at 2.93 and 1 at 2.96 Å)", "Ge": "4 Al at 2.53 to 2.62 Å and 2 Sr at 3.19 Å"}, "shortest_distances_of_other_pairs_Å": {"Sr–Al": 3.81}, "lowest_mixture_of_other_formulas": [{"formula": "SrAl2Ge2", "space_group": "P-3m1", "share_of_atoms": 0.714, "formation_energy_eV_per_atom": -0.489, "structure_is_from": "the Materials Project"}, {"formula": "Al", "share_of_atoms": 0.143}, {"formula": "Ge", "share_of_atoms": 0.143}], "energy_above_that_mixture_meV_per_atom": 81}, "structure": {"cell": {"a": 7.154, "c": 23.106}, "sites": [["Sr", "6c", 0, 0, 0.1661], ["Al", "18f", 0.0007, 0.3358, 0.6294], ["Ge", "18f", 0.0014, 0.3286, 0.4094]], "relaxed_in": "r²SCAN", "before_relaxation": {"source": "a calculated one from the Alexandria database", "space_group": "R-3", "cell": {"a": 7.207, "c": 23.093}, "sites": [["Sr", "6c", 0, 0, 0.1662], ["Al", "18f", 0.0002, 0.3381, 0.6291], ["Ge", "18f", 0.0009, 0.3254, 0.4105]]}}, "notes_on_the_results": {"notes": ["No moments survive from a start with parallel spins."]}, "run_times": {"relaxation_and_ground_state": ["The learned potential PET-MAD, first guess at the structure, which DFT may not use (14 atoms): 13 s on 4 vCPUs (AMD EPYC).", "r²SCAN single point, 2 runs (14 atoms): 14 s (100 k-points, light settings) and 15 s (25 k-points, spin-polarised) on 4 vCPUs (Intel Xeon).", "r²SCAN single point, 2 runs (14 atoms): 5 s (100 k-points, spin-polarised, light settings) and 7 s (320 k-points) on 16 vCPUs (AMD EPYC).", "r²SCAN relaxation, 2 runs (14 atoms, 5 steps): 8 s (100 k-points) and 13 s (320 k-points) on 16 vCPUs (AMD EPYC).", "r²SCAN single point with band energies (14 atoms, 196 k-points, bands at 138 k-points): 9 s on 16 vCPUs (AMD EPYC).", "Together these used 14 vCPU-minutes."]}}